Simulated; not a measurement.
{"formula": "PbSeO4", "space_group": "I4_1/a", "property": "spin–orbit splittings at the band edges", "method": {"name": "r²SCAN with spin–orbit coupling", "program": "dft", "known_error": "In our tests on 11 semiconductors with no atom heavier than tellurium, r²SCAN's split-off energies were typically 5% under the measured ones (in Carrier and Wei, arXiv:cond-mat/0403409), while its gaps are usually too narrow, and its spin splittings have had only one test against measurement (Sakano et al., arXiv:1205.3005)."}, "notes": ["The bands, and so the gap, were made self-consistent with spin–orbit coupling, with no atom moved.", "The crystal has an inversion, which with time reversal keeps every level twofold, so no band's spins are split.", "Coordinates of k are in the reciprocal axes of the conventional cell.", "The remaining notes are on the crystal's structure and ground state.", "The gap in r²SCAN is typically 20 to 30% too narrow, by our tests.", "With spin–orbit coupling a gap in r²SCAN is usually too narrow, so it needn't be nearer the real one than the gap without."], "values": {"r²SCAN_gap_without_the_coupling_eV": 3.52, "r²SCAN_gap_with_the_coupling_eV": 3.28, "valence_top_at": "near k = (0.01, 0.4, 0.02)", "conduction_bottom_at": "near k = (0.15, 0.41, 0.98)", "valence_spin_splitting_meV": 0, "valence_spin_splitting_coefficient_α_eV_Å": 0, "conduction_spin_splitting_meV": 0, "conduction_spin_splitting_coefficient_α_eV_Å": 0}, "measured": ["Measured on PbSeO4 (P21/c): band gap 4.3 eV (powder, diffuse reflectance)."], "structure": {"origin_choice": 2, "cell": {"a": 5.271, "c": 12.4}, "sites": [["Pb", "4a", 0, 0.25, 0.125], ["Se", "4b", 0, 0.25, 0.625], ["O", "16f", 0.1173, 0.0168, 0.6987]], "relaxed_in": "r²SCAN", "starting_structure": "a calculated one from the Open Quantum Materials Database"}, "ground_state": {"method": "r²SCAN", "program": "dft", "energy_above_hull_meV_per_atom": 11, "magnetic_order": "none"}, "notes_on_the_results": {"notes": ["Without the coupling, neither edge is a threefold level that lies clear of the other bands, so no split-off energy is given.", "The remaining notes are on the crystal's structure and ground state.", "The crystal lies 11 meV per atom above another structure of this formula, a measured one (COD 9014223) in space group P2_1/c."]}, "run_times": {"this_property": ["r²SCAN+SOC single point with band energies (12 atoms, 75 k-points, with a search for the band edges over many further k-points): 9 s on 16 vCPUs (AMD EPYC)."]}}